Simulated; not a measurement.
{"formula": "Sr2CrNbO6", "space_group": "Fm-3m", "property": "phonon spectrum", "method": {"name": "harmonic phonons by finite displacements in r²SCAN+U", "program": "Our DFT code for the forces and phonopy 4.13 for the interpolation, with our own scripts for the force constants and sums", "known_error": "In our tests of r²SCAN, 11 of 136 crystals with a measured structure had an imaginary mode, and in 7 crystals whose lowest mode was at 20i to 73i cm⁻¹, VASP's lay within 9 cm⁻¹ of it."}, "notes": ["The force constants are from frozen waves at 4 distinct wavevectors, on a superlattice that is at least 11 Å across.", "Its magnetic state has less symmetry than its space group, as has any distortion that comes with it, which can split modes, and where it makes two kinds of one named point, the softer is listed.", "The LO–TO splitting is from Born charges and ε∞ found by perturbation theory in our DFT code with PBEsol+U, on the crystal as relaxed in PBEsol+U, with a U of 2.8 eV on Cr, so the longitudinal modes and the highest frequency are less sure than the rest.", "The zone's boundary is listed only where a wave doubles the cell.", "The dispersion's lines are in the reciprocal axes of the conventional cell, and run from Γ up to the wave that doubles the primitive cell. A point with * is interpolated, which is least sure for the lowest branches, and can make a real mode imaginary. At ζ = 0 the longitudinal modes have their shift for that direction. The moments make some equivalent directions unlike. Each line is only one of those, and its indices don't say which.", "A negative frequency is an imaginary one.", "The remaining notes are on the crystal's structure and ground state.", "In our tests on oxides, the gap in r²SCAN with a U missed measured ones by 0.5 eV on average, and was about as often too wide as too narrow.", "r²SCAN+U can choose the wrong magnetic order, or give one to a crystal that really has none."], "caution": "Some of these results are doubtful; see the notes after them.", "values": {"has_imaginary_modes": true, "most_imaginary_frequency_cm-1": -89, "most_imaginary_at": "Γ", "highest_frequency_cm-1": 852, "optical_frequencies_at_gamma_cm-1": [-89, -87, -87, 127, 127, 127, 130, 130, 130, 270, 270, 275, 320, 320, 323, 381, 381, 382, 425, 427, 427, 586, 586, 588, 630, 634, 845], "frequencies_at_zone_boundary_cm-1": {"X": [-56, 99, 99, 99, 100, 100, 153, 153, 171, 199, 256, 256, 268, 281, 281, 301, 318, 318, 335, 335, 434, 434, 451, 499, 570, 574, 574, 637, 777, 824], "L": [94, 94, 101, 111, 111, 130, 161, 162, 164, 166, 184, 194, 238, 292, 293, 298, 344, 346, 368, 370, 406, 407, 452, 469, 603, 605, 625, 629, 803, 829]}, "dispersion_cm-1": {"(ζ, 0, 0)": {"ζ = 0": [-89, -87, -87, 0, 0, 0, 127, 127, 127, 130, 130, 162, 270, 271, 275, 320, 323, 372, 381, 382, 425, 427, 427, 438, 586, 588, 630, 634, 758, 845], "ζ = 1/2*": [-72, 75, 75, 114, 116, 116, 129, 136, 137, 143, 147, 193, 280, 282, 285, 300, 324, 326, 360, 361, 432, 434, 440, 461, 580, 582, 605, 637, 775, 833], "ζ = 1": [-52, 98, 99, 99, 100, 100, 154, 154, 171, 199, 254, 256, 269, 277, 281, 298, 325, 325, 334, 335, 432, 434, 453, 498, 569, 575, 576, 640, 778, 823]}, "(ζ, ζ, 0)": {"ζ = 0": [-89, -87, -87, 0, 0, 0, 127, 127, 127, 130, 130, 162, 270, 271, 275, 320, 323, 372, 381, 382, 425, 427, 427, 438, 586, 588, 630, 634, 758, 845], "ζ = 1/2*": [86, 90, 102, 114, 114, 139, 147, 152, 158, 158, 166, 202, 236, 276, 290, 313, 328, 343, 352, 382, 401, 401, 462, 470, 578, 587, 610, 623, 784, 819], "ζ = 1": [-56, 99, 99, 99, 100, 100, 153, 153, 171, 199, 256, 256, 268, 281, 281, 301, 318, 318, 335, 335, 434, 434, 451, 499, 570, 574, 574, 637, 777, 824]}, "(ζ, ζ, ζ)": {"ζ = 0": [-89, -87, -87, 0, 0, 0, 127, 127, 127, 130, 130, 162, 270, 271, 275, 320, 322, 372, 381, 382, 425, 427, 427, 438, 586, 587, 630, 634, 759, 845], "ζ = 1/4*": [70, 72, 73, 84, 86, 113, 120, 121, 121, 147, 148, 172, 252, 288, 288, 331, 331, 342, 368, 369, 421, 422, 441, 455, 591, 593, 630, 634, 776, 842], "ζ = 1/2": [94, 94, 101, 111, 111, 130, 161, 162, 164, 166, 184, 194, 238, 292, 293, 298, 344, 346, 368, 370, 406, 407, 452, 469, 603, 605, 625, 629, 803, 829]}}, "density_of_states": {"bin_width_cm-1": 50, "percent_of_modes": [1, 9, 15, 11, 6, 8, 11, 7, 6, 6, 0, 7, 6, 0, 0, 3, 4, 0], "percent_imaginary": 0.7}, "mean_frequency_cm-1": null, "zero_point_energy_meV_per_atom": null, "vibrational_entropy_J_per_K_mol_atoms": null, "isochoric_heat_capacity_J_per_K_mol_atoms": null}, "structure": {"cell": {"a": 7.889}, "sites": [["Sr", "8c", 0.25, 0.25, 0.25], ["Cr", "4a", 0, 0, 0], ["Nb", "4b", 0.5, 0.5, 0.5], ["O", "24e", 0.2496, 0, 0]], "relaxed_in": "r²SCAN+U (U = 1 eV on Cr)", "starting_structure": "a calculated one from the Materials Project"}, "ground_state": {"method": "r²SCAN+U", "program": "our DFT code", "energy_above_hull_meV_per_atom": 0, "magnetic_order": "antiferromagnetic"}, "notes_on_the_results": {"notes": ["There are imaginary modes at 3 of the 4 wavevectors that were calculated. The lowest calculated mode is 89i cm⁻¹ at Γ. It has 100% of its kinetic energy on O. O moves furthest. So the crystal would distort at 0 K, unless zero-point motion prevents it. Heat can make such a structure stable, which harmonic phonons can't show.", "The optical frequencies at Γ are without the shift of the longitudinal modes, which takes none above the highest.", "The sums over the modes don't count as values, since they need every mode to be real. With every imaginary mode, which is 0.7% of all, taken as a real one of the same size, the sums over the zone give a mean frequency of 331 cm⁻¹, a zero-point energy of 61.6 meV per atom, and at 298 K an entropy of 21.9 and a heat capacity of 19.7 J/(K·mol of atoms). The lowest gap in the spectrum runs from 499 to 569 cm⁻¹.", "The forces are those of its calculated antiferromagnetic order at 0 K."]}, "run_times": {"this_property": ["Our DFT code, r²SCAN+U single point (20 atoms, 108 k-points, spin-polarised): 41 s on 4 vCPUs (AMD EPYC).", "Our DFT code, r²SCAN+U single point, 29 runs (spin-polarised): from 23 s (20 atoms, 108 k-points) to 76 s (40 atoms, 54 k-points) on 16 vCPUs (AMD EPYC), summing to 23 min.", "Our DFT code, PBEsol+U single point, 2 runs (20 atoms, spin-polarised): 12 s (36 k-points) and 17 s (150 k-points) on 4 vCPUs (AMD EPYC).", "Our DFT code, PBEsol+U relaxation (20 atoms, 36 k-points, spin-polarised, 5 steps): 19 s on 4 vCPUs (AMD EPYC).", "Our DFT code, PBEsol+U single point with band energies (20 atoms, 150 k-points, bands at 50 k-points, spin-polarised): 18 s on 16 vCPUs (AMD EPYC).", "Our DFT code, PBEsol+U single point with band energies (20 atoms, 150 k-points, bands at 16 k-points, spin-polarised): 24 s on 4 vCPUs (AMD EPYC).", "Our DFT code, PBEsol+U DFPT permittivity and Born charges with their ground state (20 atoms, 64 k-points, further k-points of its own for the field's response, spin-polarised): 36 s on 16 vCPUs (AMD EPYC).", "phonopy, phonon spectrum and thermal properties from given force constants (10 atoms): 3 s on 4 vCPUs (AMD EPYC).", "phonopy, phonon density of states from given force constants (10 atoms): 3 s on 4 vCPUs (AMD EPYC).", "phonopy, phonon dispersion from given force constants (10 atoms): 2 s on 4 vCPUs (AMD EPYC).", "Together these used 6.6 vCPU-hours."]}}